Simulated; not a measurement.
{"formula": "Ce3Y5N8", "space_group": "R-3m", "property": "relaxed structure and formation energy", "method": {"name": "r²SCAN", "program": "dft", "known_error": "On compounds other than oxides and halides in our tests, it missed measured formation enthalpies by 0.06 eV per atom and volumes by 1.6% on average. Its competing phases and elements may have used any of our builds. Put on one zero, their energies agreed within 0.13 meV per atom in nine of ten, but about one magnetic run in fifty ended in another state."}, "notes": ["A learned potential took the relaxation's first steps, and DFT finished it. No distortion of lower symmetry was looked for, except any that an order of spins or orbitals brings, so the crystal may be unstable against one.", "The hull is built from a list of measured and predicted phases of these elements, in the same method. Most of those were relaxed by a learned potential and then loosely by DFT, which in a few left the potential's cell as it was.", "In our tests the cohesive energies of 22 transition metals missed by 0.4 eV per atom on average, and a compound carries its elements' errors in proportion.", "The states at the Fermi level are averaged over about 0.1 eV.", "A label such as Y1 counts that element's sites, in the structure's order.", "The formation energy is relative to fcc Ce, hcp Y (ferromagnetic in r²SCAN, unlike the real metal; the moments lower that metal by about 40 meV per Y atom) and N₂ molecules.", "Our list of phases has no other structure of this formula, so none was compared.", "r²SCAN leaves the 4f electron of trivalent Ce at the Fermi level, which can make an insulator a metal. A partly filled 4f shell has several states in r²SCAN, and a calculation can end in one that is up to 0.1 eV per atom above the lowest.", "r²SCAN can give a metal moments that are too large, or that the real one lacks, and can choose the wrong order.", "The moment on Ce is the spin alone, without the orbital moment, which opposes the spin and is usually larger."], "caution": "Some of these results are doubtful; see the notes after them.", "values": {"formation_energy_eV_per_atom": -1.847, "energy_above_hull_meV_per_atom": 15, "cohesive_energy_eV_per_atom": 6.27, "band_gap_eV": 0.0, "states_at_fermi_level_per_eV_per_atom": 0.39, "unenhanced_sommerfeld_coefficient_mJ_per_K2_per_mol_of_atoms": 0.92, "density_g_per_cm3": 6.63, "volume_Å3_per_atom": 15.29, "magnetic_order": "ferromagnetic", "kind_of_order_is_decided_in_this_method": false, "net_moment_μB_per_formula_unit": 1.82, "dimensions_of_bonding": 3, "is_polar": false, "nearest_neighbours_Å": {"Y–N": 2.46, "Ce–N": 2.49}, "neighbours": {"Ce": "6 N (4 at 2.49 and 2 at 2.50 Å), 4 Ce at 3.51 Å and 8 Y at 3.51 Å [CeN₆ octahedron]", "Y1": "6 N at 2.48 Å, 6 Y at 3.51 Å and 6 Ce at 3.51 Å [YN₆ octahedron]", "Y2": "6 N at 2.48 Å, 6 Ce at 3.51 Å and 6 Y at 3.51 Å [YN₆ octahedron]", "Y3": "6 N (2 at 2.46 and 4 at 2.47 Å), 8 Y at 3.51 Å and 4 Ce at 3.51 Å [YN₆ octahedron]", "N1": "3 Y at 2.46 Å and 3 Ce at 2.50 Å", "N2": "4 Y (2 at 2.47 and 2 at 2.48 Å) and 2 Ce at 2.49 Å"}, "lowest_mixture_of_other_formulas": [{"formula": "YN", "space_group": "Fm-3m", "share_of_atoms": 0.625, "formation_energy_eV_per_atom": -1.959, "structure_is_from": "the Materials Project"}, {"formula": "CeN", "space_group": "Fm-3m", "share_of_atoms": 0.375, "formation_energy_eV_per_atom": -1.7, "structure_is_from": "the Materials Project"}], "energy_above_that_mixture_meV_per_atom": 15}, "structure": {"cell": {"a": 7.015, "c": 17.22}, "sites": [["Ce", "9d", 0.5, 0, 0.5], ["Y", "3a", 0, 0, 0], ["Y", "3b", 0, 0, 0.5], ["Y", "9e", 0.5, 0, 0], ["N", "6c", 0, 0, 0.2521], ["N", "18h", 0.1673, 0.8327, 0.0827]], "relaxed_in": "r²SCAN", "before_relaxation": {"source": "a calculated one from the Alexandria database", "space_group": "R-3m", "cell": {"a": 7.024, "c": 17.199}, "sites": [["Ce", "9d", 0.5, 0, 0.5], ["Y", "3a", 0, 0, 0], ["Y", "3b", 0, 0, 0.5], ["Y", "9e", 0.5, 0, 0], ["N", "6c", 0, 0, 0.2506], ["N", "18h", 0.1661, 0.8339, 0.0838]]}}, "notes_on_the_results": {"notes": ["Another state ties with parallel spins, which are shown by convention.", "Through its 6 N, Ce shares edges with 4 Ce and 8 Y, and corners with 6 Y. Through their 6 N, Y1 and Y2 each share edges with 6 Ce and 6 Y, and corners with 6 Y (Y–N–Y 179°). Through its 6 N, Y3 shares edges with 4 Ce and 8 Y, and corners with 6 Ce.", "The magnetic order is undecided, since the lowest states are too close to rank with confidence."]}, "run_times": {"relaxation_and_ground_state": ["The learned potential PET-MAD, first guess at the structure, which DFT may not use (16 atoms): 16 s on 4 vCPUs (AMD EPYC).", "r²SCAN single point, 4 runs (16 atoms): from 5 s (5×5×5 k-mesh, light settings) to 28 s (128 k-points, spin-polarised, light settings) on 4 vCPUs, summing to 50 s.", "r²SCAN single point, 9 runs (spin-polarised): from 8 s (16 atoms, 5×5×5 k-mesh, light settings) to 50 s (32 atoms, 64 k-points, light settings) on 16 vCPUs, summing to 4.1 min.", "r²SCAN relaxation (16 atoms, 196 k-points, spin-polarised, 5 steps): 12 s on 16 vCPUs (AMD EPYC).", "r²SCAN single point with band energies (16 atoms, 392 k-points, bands at 111 k-points, spin-polarised): 19 s on 16 vCPUs (AMD EPYC).", "Together these used 79 vCPU-minutes."]}}